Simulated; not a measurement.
{"formula": "K2LaAcTe4", "space_group": "P2/m", "property": "band gap", "method": {"name": "HSE06, without phonons or spin–orbit coupling, but for the values that name the coupling", "program": "dft", "known_error": "In our tests on 150 semiconductors to which it gave 1 to 4 eV, HSE06 missed the measured gap by 0.3 eV on average, and was up to about 1 eV too narrow in ionic ones."}, "notes": ["The change that spin–orbit coupling makes to the gap is from HSE06 made self-consistent with it.", "In our tests on 16 gaps under 4 eV, HSE06 with the coupling was 0.2 eV narrower than measured on average, and it can be 1 eV narrower in an ionic crystal.", "Coordinates of k are in the reciprocal axes of the conventional cell."], "structure": {"cell": {"a": 8.235, "b": 4.753, "c": 8.541, "beta": 108.74}, "sites": [["K", "1a", 0, 0, 0], ["K", "1e", 0.5, 0.5, 0], ["La", "1f", 0, 0.5, 0.5], ["Ac", "1g", 0.5, 0, 0.5], ["Te", "2m", 0.2343, 0, 0.7221], ["Te", "2n", 0.2513, 0.5, 0.2738]], "relaxed_in": "r²SCAN+rVV10", "starting_structure": "a calculated one from the Alexandria database"}, "values": {"band_gap_eV": 2.33, "gap_type": "indirect, but nearly direct", "valence_top_at": "Γ", "conduction_bottom_at": "zone-boundary point k = (0.5, 0.5, −0.5)", "least_direct_gap_eV": 2.35, "least_direct_gap_at": "Γ", "band_gap_with_spin_orbit_eV": 2.02, "least_direct_gap_with_spin_orbit_eV": 2.04}, "ground_state": {"method": "r²SCAN+rVV10", "program": "dft", "energy_above_hull_meV_per_atom": 3, "band_gap_eV": 2.01, "band_gap_with_spin_orbit_eV": 1.74, "magnetic_order": "none"}, "run_times": {"this_property": ["HSE06 single point with band energies (8 atoms, 45 k-points, bands at 6 k-points): 27 s on 32 vCPUs (Intel Xeon).", "HSE06 single point with band energies (8 atoms, 12 k-points, bands at 1 k-point): 22 s on 16 vCPUs (Intel Xeon).", "HSE06+SOC single point with band energies (8 atoms, 12 k-points, bands at 1 k-point): 4.1 min on 32 vCPUs (Intel Xeon).", "Together these used 2.5 vCPU-hours."]}}